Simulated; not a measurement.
{"formula": "Rb3Pr3P4S16", "space_group": "P-1", "property": "relaxed structure and formation energy", "method": {"name": "r²SCAN+rVV10", "program": "our DFT code"}, "notes": ["The hull is built from a list of measured and predicted phases of these elements, in the same method. Most of those were relaxed by a learned potential and then loosely by DFT, which in a few left the potential's cell as it was.", "A label such as Rb1 counts that element's sites, in the structure's order.", "Our list of phases has no other structure of this formula, so none was compared.", "Pr is calculated as trivalent, with its 4f electrons held in the core, so their moment and levels are left out. Its PAW file is pslibrary's, regenerated with an added f projector that was set by agreement with VASP.", "Holding 4f in the core leaves false steps in formation energy from one lanthanide to the next. The energy above the hull mostly cancels these steps. A frozen 4f shell overstates the lanthanides' contraction. In our r²SCAN tests against measured cells, insulators' volumes were typically 2% too large with Pr or Nd and 1 to 2% too small with Dy to Tm, against 0.5% too large with Y, La or Lu.", "The gap in r²SCAN+rVV10 is usually too narrow, but the 4f levels that are left out, above all Pr's and Tb's, can really lie inside a wide gap, and make the real one narrower still."], "structure": {"cell": {"a": 9.267, "b": 10.505, "c": 14.499, "alpha": 83.52, "beta": 87.93, "gamma": 80.34}, "sites": [["Rb", "2i", 0.1105, 0.1901, 0.2537], ["Rb", "2i", 0.231, 0.4207, 0.6492], ["Rb", "2i", 0.2934, 0.9181, 0.923], ["Pr", "2i", 0.2462, 0.4685, 0.9978], ["Pr", "2i", 0.2571, 0.7193, 0.2644], ["Pr", "2i", 0.2681, 0.9836, 0.5254], ["P", "2i", 0.0329, 0.2791, 0.9021], ["P", "2i", 0.0528, 0.7465, 0.489], ["P", "2i", 0.4944, 0.4281, 0.1848], ["P", "2i", 0.4928, 0.0647, 0.6853], ["S", "2i", 0.0011, 0.6839, 0.9612], ["S", "2i", 0.0589, 0.9133, 0.3959], ["S", "2i", 0.0581, 0.876, 0.1244], ["S", "2i", 0.0752, 0.5581, 0.1751], ["S", "2i", 0.1279, 0.5891, 0.4228], ["S", "2i", 0.1569, 0.2522, 0.4667], ["S", "2i", 0.1799, 0.747, 0.6011], ["S", "2i", 0.252, 0.2593, 0.883], ["S", "2i", 0.2732, 0.0803, 0.7038], ["S", "2i", 0.2862, 0.6311, 0.8281], ["S", "2i", 0.3957, 0.9414, 0.1949], ["S", "2i", 0.3943, 0.2885, 0.1389], ["S", "2i", 0.43, 0.4662, 0.314], ["S", "2i", 0.4436, 0.6016, 0.0959], ["S", "2i", 0.4476, 0.1016, 0.3789], ["S", "2i", 0.4511, 0.7852, 0.4058]], "relaxed_in": "r²SCAN+rVV10", "before_relaxation": {"source": "a measured one from the Crystallography Open Database", "space_group": "P-1", "cell": {"a": 9.268, "b": 10.508, "c": 14.533, "alpha": 84.33, "beta": 88.01, "gamma": 80.7}, "sites": [["Rb", "2i", 0.1125, 0.1992, 0.253], ["Rb", "2i", 0.2347, 0.4236, 0.6473], ["Rb", "2i", 0.2924, 0.9198, 0.9214], ["Pr", "2i", 0.2468, 0.4688, 0.9973], ["Pr", "2i", 0.2554, 0.7205, 0.2642], ["Pr", "2i", 0.2663, 0.9852, 0.525], ["P", "2i", 0.0302, 0.2796, 0.9029], ["P", "2i", 0.0508, 0.7494, 0.4872], ["P", "2i", 0.4925, 0.4315, 0.1819], ["P", "2i", 0.4944, 0.0648, 0.6836], ["S", "2i", 0.0046, 0.6827, 0.961], ["S", "2i", 0.0584, 0.9147, 0.3957], ["S", "2i", 0.0619, 0.8751, 0.1247], ["S", "2i", 0.0759, 0.56, 0.1733], ["S", "2i", 0.1255, 0.5926, 0.4201], ["S", "2i", 0.1571, 0.2499, 0.4682], ["S", "2i", 0.18, 0.7518, 0.5985], ["S", "2i", 0.2495, 0.2604, 0.8835], ["S", "2i", 0.2743, 0.082, 0.7019], ["S", "2i", 0.2885, 0.6265, 0.8288], ["S", "2i", 0.3921, 0.9425, 0.1968], ["S", "2i", 0.3934, 0.2921, 0.1346], ["S", "2i", 0.4243, 0.4681, 0.3109], ["S", "2i", 0.4438, 0.6027, 0.0951], ["S", "2i", 0.4471, 0.1026, 0.3808], ["S", "2i", 0.4469, 0.7871, 0.4053]]}}, "values": {"formation_energy_eV_per_atom": -1.273, "energy_above_hull_meV_per_atom": 0, "band_gap_eV": 2.58, "gap_is_direct": false, "least_direct_gap_eV": 2.59, "density_g_per_cm3": 3.16, "volume_Å3_per_atom": 26.58, "magnetic_order_without_4f_moments": "none", "dimensions_of_bonding": 3, "is_polar": false, "nearest_neighbours_Å": {"P–S": 2.01, "Pr–S": 2.84, "Rb–S": 3.29}, "neighbours": {"Rb1 and Rb2": "10 S at 3.29 to 4.08 Å [more S from 4.65 Å]", "Rb3": "10 S at 3.43 to 4.13 Å [2 more S at 4.92 to 5.02 Å]", "Pr1 and Pr3": "8 S at 2.84 to 3.25 Å", "Pr2": "8 S at 2.87 to 3.24 Å", "P1, P2, P3 and P4": "4 S at 2.01 to 2.10 Å", "S1": "1 P at 2.07 Å, 2 Pr at 2.94 and 3.01 Å and 2 Rb at 3.37 and 3.94 Å", "S2": "1 P at 2.10 Å, 3 Pr (1 at 2.98, 1 at 3.24 and 1 at 3.25 Å) and 1 Rb at 3.46 Å", "S3": "1 P at 2.03 Å, 1 Pr at 2.95 Å and 3 Rb (1 at 3.61, 1 at 3.64 and 1 at 4.08 Å)", "S4": "1 P at 2.06 Å, 2 Pr at 3.00 and 3.12 Å and 2 Rb at 3.74 and 3.87 Å", "S5, S6, S7, S8, S9 and S12": "1 P at 2.02 to 2.04 Å, 1 Pr at 2.84 to 2.90 Å and 2 Rb at 3.29 to 3.63 Å", "S10 and S11": "1 P at 2.03 to 2.04 Å, 1 Pr at 2.88 to 2.91 Å and 3 Rb at 3.46 to 4.13 Å", "S13": "1 P at 2.01 Å, 1 Pr at 2.89 Å and 1 Rb at 3.62 Å", "S14": "1 P at 2.10 Å, 3 Pr (1 at 2.97, 1 at 3.14 and 1 at 3.19 Å) and 1 Rb at 4.01 Å", "S15 and S16": "1 P at 2.06 Å, 2 Pr at 2.94 to 3.11 Å and 1 Rb at 3.47 to 3.60 Å"}, "shortest_distances_of_other_pairs_Å": {"Pr–P": 3.44, "Rb–P": 4.05}, "lowest_mixture_of_other_formulas": [{"formula": "Rb3PrP2S8", "space_group": "P2_1", "share_of_atoms": 0.538, "formation_energy_eV_per_atom": -1.275, "structure_is_by_analogy": true}, {"formula": "PrPS4", "space_group": "I4_1/acd", "share_of_atoms": 0.462, "formation_energy_eV_per_atom": -1.267, "structure_is_from": "the Materials Project"}], "energy_above_that_mixture_meV_per_atom": -2}, "measured": ["Measured at an unlisted temperature: a = 9.268 Å, b = 10.508 Å, c = 14.533 Å, α = 84.33°, β = 88.01° and γ = 80.70° (Journal of Solid State Chemistry 178, 454, 2005; COD 1536853). The relaxed volume is 0.5% smaller. In the measured cell, the relaxed fractional coordinates put every atom within 0.10 Å of its measured place.", "Measured: volume 26.72 Å³/atom (diffraction)."], "notes_on_the_results": {"notes": ["DFT reaches this structure both by itself and after a learned potential has taken the relaxation's first steps. No distortion of lower symmetry was looked for, except any that an order of spins or orbitals brings, so the crystal may be unstable against one.", "Through their 8 S, Pr1 and Pr3 each share edges with 3 Pr and 4 P, and a corner with 1 Pr. Through its 8 S, Pr2 shares edges with 2 Pr and 4 P, and corners with 2 Pr. Through its 4 S, each P shares edges with 3 Pr. That count leaves out Rb.", "The formation energy is relative to bcc Rb, double hcp Pr, black P (measured enthalpies usually start from red P or else from white P, which lies higher) and orthorhombic S₈.", "The relaxed crystal is itself among the listed phases, one from the Materials Project, and the Materials Project or the COD lists a sample in its space group.", "No moments survive from a start with parallel spins.", "The band gap is indirect, from a point near k = (0.36, 0.19, 0.53) to a point near k = (0.17, 0.17, −0.42). At their nearest, the two edges' k-points lie 0.13 Å⁻¹ apart. The least direct gap lies at a point near k = (0.28, 0.14, 0.47). Here k is in the reciprocal axes of the conventional cell."], "on_the_method": {"known_error": "On compounds with a large volume per atom in our tests, it missed measured formation enthalpies by 0.06 eV per atom and volumes by 1.7% on average. Its competing phases and elements may have used any of our builds. Put on one zero, their energies agreed within 0.13 meV per atom in nine of ten, but about one magnetic run in fifty ended in another state."}}, "run_times": {"relaxation_and_ground_state": ["The learned potential PET-OMat, first guess at the structure, which DFT may not use (52 atoms): 25 s on 4 vCPUs (AMD EPYC).", "Our DFT code, r²SCAN+rVV10 single point, 3 runs (52 atoms): from 30 s (8 k-points, spin-polarised) to 64 s (32 k-points) on 16 vCPUs (Intel Xeon), summing to 2.3 min.", "Our DFT code, r²SCAN+rVV10 relaxation, 2 runs (52 atoms): 22 s (6 k-points, 5 steps) and 52 s (8 k-points, 8 steps) on 16 vCPUs (Intel Xeon).", "Our DFT code, r²SCAN+rVV10 single point with band energies, 3 runs (52 atoms, 8 k-points): from 74 s (bands at 41 k-points) to 96 s (bands at 53 k-points) on 16 vCPUs (Intel Xeon), summing to 4.3 min.", "Together these used 2.1 vCPU-hours."]}}